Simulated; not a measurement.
{"material": "amorphous Al₅₂Si₃₅Ta₁₃ oxide", "nominal_atomic_percent": {"Al": 18.54, "O": 64.35, "Si": 12.48, "Ta": 4.63}, "how_its_cells_were_made": "The learned potential PET-MAD-S 1.6 cooled 6 melts of about 100 atoms (starting temperature 3500 to 4500 K) at 77 to 99 K/ps, with its pressure corrected to DFT's, to 45% of their starting temperature, and then to 300 K in a few ps. VASP, in r²SCAN+rVV10 without spin, then relaxed each glass's atoms and volume at 0 K. Springs kept the hot anions from pairing. So fast a quench leaves more disorder than a real glass has, and the composition may really crystallise or unmix.", "cell": "Number 4 of 6. One cell's values scatter about the glass's.", "atoms_in_the_cell": {"Al": 18, "O": 63, "Si": 13, "Ta": 4}, "structure": {"method": "A learned potential's quench, last relaxed in r²SCAN+rVV10 by our DFT code.", "cubic_cell_side_angstrom": 11.095, "positions_angstrom": {"Al": [[1.48, 3.23, 1.41], [5.83, 4.41, 4.43], [8.22, 5.27, 10.82], [6.57, 7.13, 5.83], [1.94, 5.63, 8.47], [5.34, 7.39, 0.05], [8.63, 7.21, 1.24], [4.17, 6.11, 6.28], [4.89, 0.29, 7.16], [10.45, 9.16, 1.46], [6.67, 3.4, 9.59], [7.58, 1.06, 7.23], [6.64, 6.09, 2.6], [8.85, 10.9, 3.26], [8.52, 10.75, 0.54], [7.62, 8.63, 10.09], [5.38, 5.56, 8.69], [4.98, 3.05, 6.88]], "O": [[4.35, 10.51, 5.79], [0.82, 6.48, 7.4], [5.84, 8.38, 9.66], [0.26, 3.43, 5.69], [4.5, 10.84, 8.8], [7.38, 7.82, 2.51], [5.22, 6.46, 1.58], [7.41, 7.12, 10.99], [4.14, 0.23, 0.38], [3.35, 8.81, 3.93], [8.43, 8.76, 8.6], [7.08, 5.14, 9.44], [7.06, 3.37, 4.95], [4.74, 5.82, 10.41], [2.0, 8.46, 6.07], [5.64, 4.37, 2.69], [1.85, 1.55, 1.11], [7.06, 10.42, 10.54], [1.9, 10.69, 10.38], [9.26, 0.9, 10.68], [1.07, 7.71, 3.69], [1.25, 8.75, 8.57], [0.91, 3.37, 3.05], [10.1, 2.43, 8.59], [3.61, 6.03, 7.97], [6.64, 10.55, 7.49], [8.48, 3.47, 10.56], [5.83, 9.53, 3.8], [2.94, 1.97, 9.85], [6.55, 6.06, 4.39], [8.1, 1.11, 4.02], [1.99, 3.89, 8.28], [5.93, 6.12, 7.08], [6.02, 1.64, 6.66], [10.77, 5.52, 3.97], [9.93, 10.76, 1.86], [4.97, 7.9, 5.71], [5.72, 3.29, 0.0], [8.88, 10.66, 6.86], [7.68, 8.39, 6.11], [8.84, 2.1, 6.32], [9.61, 9.85, 4.39], [10.99, 0.45, 5.87], [7.52, 10.44, 2.1], [9.03, 8.96, 0.32], [3.07, 4.05, 1.23], [0.83, 6.06, 1.6], [0.8, 8.68, 0.7], [10.02, 7.63, 2.34], [7.99, 5.5, 1.58], [9.5, 3.28, 3.96], [7.59, 1.93, 8.85], [0.48, 3.99, 0.16], [9.86, 6.09, 11.01], [2.98, 6.31, 4.98], [1.28, 1.44, 7.82], [3.66, 8.56, 10.68], [10.65, 8.84, 6.59], [3.68, 1.92, 7.3], [4.61, 4.32, 5.7], [5.56, 9.0, 1.09], [5.35, 3.75, 8.42], [1.37, 6.3, 10.1]], "Si": [[2.5, 2.37, 8.36], [8.35, 2.5, 4.75], [0.14, 6.66, 2.93], [2.69, 0.9, 11.04], [6.49, 9.19, 2.39], [0.35, 5.59, 0.1], [10.12, 10.17, 5.85], [4.61, 9.26, 4.85], [0.86, 8.05, 7.14], [9.01, 2.17, 9.76], [7.81, 9.43, 7.3], [10.98, 3.91, 4.12], [2.36, 7.75, 4.65]], "Ta": [[10.89, 2.06, 6.88], [1.86, 8.85, 10.32], [4.77, 4.58, 0.93], [5.14, 10.12, 10.36]]}}, "density": {"method": "The volume that VASP's r²SCAN+rVV10 gave after the learned potential's quench.", "known_error": "It was 4% from the measured density (root mean square) in 45 oxide glasses and dense films.", "g_per_cm3": 3.14}, "thermal_conductivity": {"method": "Calculated by the harmonic theory of Allen and Feldman, in r²SCAN+rVV10 without spin, by our plane-wave PAW DFT code. That relaxed the cell's atoms again at its volume, to 0.003 eV/Å, and found its force constants by perturbation theory, at 500 eV and Γ. They were interpolated to 4×4×4 wavevectors, with the long-ranged forces of the Born charges. A mode's diffusivity sums its couplings to the others by the heat flux, and we gave that sum's delta function a Gaussian's standard deviation of 1.5 meV, which is four spacings of the lower half of the modes. The modes have Bose–Einstein statistics, and the structure is frozen at every temperature. Anharmonicity, the long free paths of sound waves, any electrons' heat and a film's interfaces are left out.", "known_error": "It usually reads low, and it failed its check on films. For about 55 bulk oxide glasses at room temperature, it gave a median 0.8 of the measured value, and 0.65 to 1.1 for eight in ten. About a quarter of those were measured as diffusivities, which we multiplied by our own heat capacities. For 19 oxide and nitride films the median was 0.8 too, but that range was 0.5 to 1.6, and it predicted the changes between one laboratory's films no better than assuming none. In–Zn and In–Ga–Zn oxides read 0.45 to 0.75, and no oxide of Hf or Zr could be checked. Other temperatures are nearly unchecked, and the cold values can be much lower still, as Si₃N₄'s was at 100 K.", "at_300_k_w_per_m_k": 0.792, "along_x_y_and_z_at_300_k_w_per_m_k": [0.725, 0.779, 0.871], "by_temperature_w_per_m_k": {"100 K": 0.362, "150 K": 0.52, "200 K": 0.638, "250 K": 0.726, "300 K": 0.792, "400 K": 0.881, "500 K": 0.935, "600 K": 0.97}}, "dielectric_response": {"method": "Perturbation theory in r²SCAN+rVV10 by our DFT code, on a shifted 2×2×2 mesh, with the ions' part from the harmonic modes at Γ. One soft mode can dominate that part in a cell.", "known_error": "These weren't themselves checked against measurements. In 356 oxide cells both constants were a median 2% above those of a method in VASP, whose static constant erred by about 25% against measured oxides. That one was 1.6 to 1.8 times too high for five of nine films with much La or Zr, and only 0.4 to 0.6 of the four highest measured constants, those of Nb₂O₅, SrTa₂O₆, LaLuO₃ and a bismuth borate.", "electronic_dielectric_constant": 2.49, "static_dielectric_constant": 6.12, "mean_born_charges_e": {"Al": 2.74, "O": -1.75, "Si": 3.28, "Ta": 4.55}}, "run_times": ["r²SCAN+rVV10 relaxation, perturbation theory with a field and Allen–Feldman sums in our DFT code (98 atoms): 444 s on 16 vCPUs (AMD EPYC)."]}